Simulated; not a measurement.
{"material": "amorphous TiO₂", "defect": "Ni in place of Ti", "method": "These results are calculated by density functional theory, in the hybrid HSE06 unless a key names another functional. The film is modelled by 6 periodic cells, with no surface, which were chosen from 8 for a low energy and a wide gap. First the learned potential PET-MAD-S 1.6 quenched them from the melt at about 50 K/ps, with springs to keep hot anions from pairing. r²SCAN then aged each by keeping whichever of over 100 local disturbances lowered it, and r²SCAN+rVV10 relaxed it to zero stress. Plain r²SCAN then relaxed its atoms once more. Each site is a random Ti atom of a cell. The film only relaxes about the defect, and isn't melted or annealed with it, so an impurity that was there during growth may be bonded otherwise. Our plane-wave PAW DFT code relaxed each charge at fixed volume and spin, first in r²SCAN (500 eV) from distorted starts and from the neighbouring charges' structures, and then in HSE06 (450 eV) from the best of those, and at some sites also from the bond that two holes make in the cell with nothing added, at Γ. Spin–orbit coupling and zero-point motion are left out. Charged cells have Kumagai and Oba's correction, and vertical levels that of Gake et al., both in our own code, with the film's dielectric constants from perturbation theory in r²SCAN, at Γ in one to three of its cells. A carrier that is trapped away from the defect gets a point charge of its own, even in a neutral cell. Where such a neutral has one pair and no spin, the defect's point charge is shifted by the dipole of the ions' moves. With a distant carrier the correction is rough, and can be off by more than the error stated below.", "known_error": "In our tests, mostly on vacancies, H and main-group guests in oxides and nitrides, a site's thermodynamic level in HSE06 moved by 0.05 eV in VASP at the same structures (root mean square), by 0.2 in a cell four times as large, and by 0.2 with 60% more starts, which moved a mean of six sites by 0.1. Most hardly moved, and a few by 1 eV or more. Those starts moved HSE06's vertical levels by 0.4 eV, and formation energies in both HSE06 and r²SCAN by 0.2, apart from two sites in Si₃N₄. Where we compared them, HSE06's gaps of such cells lay from about 1.5 eV under measured ones (SiO₂ and AlN) to about 1 over (Nb₂O₅), so whether a level near an edge is in a real film's gap isn't settled.", "check_against_measurements": "In HSE06, eleven vertical levels in amorphous oxides were 0.9 eV from measured absorption, photoemission and detrapping energies (root mean square), which misses our bar of 0.6, though an absorption also has the attraction that these leave out. The error in a change was 1.2 eV, against 2.1 for predicting none. HSE06's thermodynamic levels in two silicate glasses failed against redox potentials in melts: under 80% of pairs were in order, and changes were worse than predicting none. A melt compensates each charge and these cells don't, and the errors follow the defect's charge, by about 1 eV for each unit.", "definitions": "A level is the Fermi level at which two relaxed charges are equal in energy, whatever barrier lies between them. A vertical level keeps the atoms of its first charge, and has no attraction between electron and hole. Each method's edges are its own highest filled and lowest empty levels of the same cell with nothing added. They can be tail states, and they and the film's own traps can lie on the miscoordinated atoms that a fast quench leaves. U is the level at which a charge gains an electron less that at which it loses one. It is given only at sites where every carrier is on or beside the defect, and the spin on the Ni changes in both steps with no bond between anions made or broken, so its mean needn't be the difference of the mean levels. A carrier counts as spread if under about half of it lies in a sphere of 15 atoms' volume. So small a cell can't hold a shallow, hydrogen-like state. A state with no unpaired electron is spin-restricted. Some vertical levels' final states were also tried with two unpaired electrons, of parallel or opposed spins, and the lowest that is on or beside the defect counts. Each method has its own state of each charge, which is the lowest that it found before any correction, except that one with a spread carrier has to be 0.7 eV lower to count, and one with a carrier trapped elsewhere 0.5 eV. Charges that weren't tried can be lower, as the film itself can trap further carriers. A bond is any contact within 0.45 Å of the covalent radii's sum that no third atom bridges at over 80°. But two cations, or two anions, that have two N or O neighbours in common count as bonded only if they share a filled orbital near the gap. Formation energies have the Fermi level at the method's own valence edge, and exchange atoms with fcc Ni and ω-Ti. They leave out what the glass itself gained, where undoing the defect shows a gain. If the Ni held all the change, its formal valence would be the charge plus 4. An atom's spin or share is that in its Voronoi cell. Where a state lists contacts between the film's cations, two that have an N or O neighbour in common appear only if they share a filled orbital near the gap. A real bond can be missing from that list.", "charges_tried": ["+1", "0", "−1", "−2", "−3"], "site": "2 of 6", "place_angstrom": [4.55, 10.14, 7.52], "bonds_of_the_Ti_that_was_there_in_r2scan": "O at 1.81, O at 1.96, O at 1.98, O at 2.00, O at 2.00, O at 2.08 Å", "the_host_cells_atoms_by_number_of_bonds_in_r2scan": {"O": {"2": 16, "3": 46, "4": 10}, "Ti": {"5": 8, "6": 26, "7": 2}}, "structure_before_relaxing_made_from_the_r2scan_host": {"lattice_angstrom": [[10.793, -0.065, -0.27], [-0.067, 10.968, -0.284], [-0.276, -0.288, 10.715]], "positions_angstrom": {"O1": [7.68, 6.9, 1.8], "O2": [7.91, 8.21, 5.47], "O3": [10.62, 1.47, -0.19], "O4": [2.48, 8.18, 9.56], "O5": [7.06, 0.1, 5.81], "O6": [9.34, 9.24, 10.44], "O7": [0.48, 2.34, 2.52], "O8": [8.64, 2.74, 4.87], "O9": [9.69, 10.28, 5.7], "O10": [10.11, 0.92, 4.14], "O11": [2.57, 9.88, 7.36], "O12": [8.84, 8.46, 7.78], "O13": [8.07, 4.98, 10.7], "O14": [4.33, 8.24, 6.93], "O15": [4.32, 9.82, 9.29], "O16": [4.97, 2.05, 4.67], "O17": [9.86, 8.01, 3.84], "O18": [8.25, 10.81, 8.24], "O19": [2.88, 0.3, 4.16], "O20": [3.62, 3.24, 7.32], "O21": [2.43, 6.11, 8.13], "O22": [8.29, 9.58, 2.93], "O23": [10.29, 6.23, 5.7], "O24": [3.7, 8.66, 4.06], "O25": [3.19, 6.56, 1.28], "O26": [7.42, 1.4, 3.32], "O27": [0.3, 3.58, 5.52], "O28": [8.16, 3.48, 1.76], "O29": [2.38, 2.29, 10.95], "O30": [8.43, 4.74, 6.47], "O31": [6.6, 2.62, 6.76], "O32": [1.12, 6.57, 0.01], "O33": [5.7, 4.17, 8.3], "O34": [7.05, 7.51, 9.61], "O35": [1.03, 5.68, 3.93], "O36": [1.36, 1.11, 6.26], "O37": [6.39, 9.19, 7.71], "O38": [5.96, 7.65, 3.84], "O39": [5.81, 10.2, 2.46], "O40": [5.01, 2.38, 9.98], "O41": [9.69, 2.17, 7.36], "O42": [9.18, 0.67, 1.75], "O43": [7.97, 2.4, 9.58], "O44": [7.0, 10.34, -0.1], "O45": [4.77, 6.48, 9.31], "O46": [5.75, 0.61, 8.55], "O47": [2.72, 3.16, 4.46], "O48": [0.59, 8.34, 7.14], "O49": [8.39, 5.83, 3.86], "O50": [1.73, 4.38, 1.92], "O51": [5.93, 4.85, 0.42], "O52": [4.22, 0.58, 0.74], "O53": [0.42, 10.17, 2.49], "O54": [2.4, 7.18, 5.72], "O55": [1.58, -0.3, 0.36], "O56": [0.13, 0.1, 8.54], "O57": [4.55, 3.57, 2.22], "O58": [5.46, 7.79, 1.02], "O59": [10.3, 5.99, 1.4], "O60": [1.02, 9.45, 4.84], "O61": [9.71, 6.04, 8.53], "O62": [3.93, 5.65, 4.1], "O63": [3.25, 9.34, 1.69], "O64": [4.84, 5.87, 6.65], "O65": [3.21, 4.57, 9.9], "O66": [4.19, 0.79, 6.79], "O67": [9.92, 4.03, 3.16], "O68": [1.45, 7.81, 3.03], "O69": [10.62, 3.69, 10.07], "O70": [6.11, 4.32, 4.86], "O71": [7.11, 6.44, 7.26], "O72": [6.73, 1.64, 0.95], "Ti73": [6.8, 1.71, 5.08], "Ti74": [9.37, 1.26, 8.88], "Ti75": [3.12, 1.49, 5.43], "Ti76": [2.88, 6.72, -0.52], "Ti77": [1.0, 2.9, 0.78], "Ti78": [0.69, 7.38, 4.84], "Ti79": [9.46, 4.66, 4.98], "Ti80": [5.34, 11.38, 10.14], "Ti81": [0.75, 10.3, 6.89], "Ti82": [3.88, 4.9, 8.06], "Ti83": [4.17, 7.09, 5.09], "Ti84": [10.0, 9.93, 3.7], "Ti85": [7.85, 7.73, 3.62], "Ti86": [5.73, 7.37, 8.01], "Ti87": [4.15, 3.65, 0.41], "Ti88": [9.19, 2.19, 3.0], "Ti89": [4.51, 3.84, 3.96], "Ti90": [1.5, 6.31, 1.97], "Ti91": [8.02, 9.75, 6.44], "Ti92": [6.54, 4.63, 6.6], "Ti93": [3.15, 10.07, -0.01], "Ti94": [9.02, 6.75, 7.08], "Ti95": [10.62, 10.78, 0.53], "Ti96": [1.13, 3.84, 3.64], "Ti97": [7.22, 3.37, 0.14], "Ti98": [9.9, 5.3, 10.18], "Ti99": [4.94, 8.68, 2.54], "Ti100": [7.38, 0.04, 2.01], "Ti101": [5.18, 2.3, 7.91], "Ti102": [2.29, 7.95, 7.55], "Ti103": [6.54, 6.63, 0.21], "Ti104": [10.45, 1.89, 5.76], "Ti105": [2.18, 9.62, 3.31], "Ti106": [7.88, 9.18, 9.34], "Ti107": [8.73, 5.3, 2.02], "Ni108": [4.55, 10.14, 7.52]}}, "gap_in_hse06_ev": 4.27, "gap_in_r2scan_ev": 3.01, "levels": [{"charges": "+1/0", "above_valence_edge_in_hse06_ev": null, "below_conduction_edge_in_hse06_ev": null, "notes_on_hse06": ["Here there is no value, as at charge +1 and 0 two holes may do better in the bond that they make in the cell with nothing added, which the search didn't settle."]}, {"charges": "0/−1", "above_valence_edge_in_hse06_ev": null, "below_conduction_edge_in_hse06_ev": null, "notes_on_hse06": ["Here there is no value, as at charge 0 two holes may do better in the bond that they make in the cell with nothing added, which the search didn't settle."]}, {"charges": "−1/−2", "above_valence_edge_in_hse06_ev": 1.67, "below_conduction_edge_in_hse06_ev": 2.6, "above_valence_edge_in_r2scan_ev": 1.43}, {"charges": "−2/−3", "above_valence_edge_in_hse06_ev": 3.65, "below_conduction_edge_in_hse06_ev": 0.62, "above_valence_edge_in_r2scan_ev": 2.92, "notes_on_hse06": ["Here a carrier lies mainly on the film's atoms beyond the defect's first neighbours at charge −3, in a trap that the film has anyway or that the defect made."]}, {"charges": "+1/−1", "above_valence_edge_in_hse06_ev": null, "below_conduction_edge_in_hse06_ev": null, "notes_on_hse06": ["Here there is no value, as at charge +1 two holes may do better in the bond that they make in the cell with nothing added, which the search didn't settle."]}], "vertical_levels": [{"from_charge": "−1", "to_charge": "0", "above_valence_edge_in_hse06_ev": 0.05, "below_conduction_edge_in_hse06_ev": 4.22}, {"from_charge": "−1", "to_charge": "−2", "above_valence_edge_in_hse06_ev": 3.09, "below_conduction_edge_in_hse06_ev": 1.18}, {"from_charge": "−2", "to_charge": "−1", "above_valence_edge_in_hse06_ev": 0.77, "below_conduction_edge_in_hse06_ev": 3.51}], "states_in_hse06": [{"charge": "+1", "unpaired_electrons": 1, "carriers": "on or beside the defect", "lowest_of_the_charges_tried_at_fermi_levels": "unknown, as one charge has no reliable energy", "bonds_of_the_added_Ni": "O at 1.85, O at 1.85, O at 1.85, O at 1.86, O at 1.97 Å", "new_bonds_between_anions": ["O11–O66 at 1.41 Å"], "atoms_with_most_spin": [{"atom": "Ni108", "spin": 0.86}, {"atom": "O15", "spin": 0.12, "from_the_added_atom_angstrom": 2.0, "bonds": "Ti at 1.93, Ti at 1.94, Ni at 1.97 Å"}], "other_minima": [{"uncorrected_energy_over_this_in_hse06_ev": 0.09, "unpaired_electrons": 1}, {"uncorrected_energy_over_this_in_hse06_ev": 0.88, "unpaired_electrons": 1}, {"uncorrected_energy_over_this_in_hse06_ev": 0.87, "unpaired_electrons": 3}, {"uncorrected_energy_over_this_in_hse06_ev": 1.2, "unpaired_electrons": 5}, {"uncorrected_energy_over_this_in_hse06_ev": 1.32, "unpaired_electrons": 5, "carriers": "some trapped elsewhere in the film"}, {"uncorrected_energy_over_this_in_hse06_ev": 1.32, "unpaired_electrons": 5}, {"uncorrected_energy_over_this_in_hse06_ev": 1.47, "unpaired_electrons": 3}], "unpaired_electrons_tried_in_either_method": [1, 3, 5], "starts": {"HSE06": 12, "r²SCAN": 23}, "largest_force_ev_per_angstrom": 0.03, "relaxed_positions_of_atoms_that_moved_over_0.15_angstrom": {"O5": [7.18, 0.19, 5.85], "O11": [2.99, 10.63, 7.21], "O14": [4.2, 8.24, 7.12], "O15": [4.48, 9.65, 9.53], "O19": [2.76, 0.38, 3.77], "O20": [3.78, 3.14, 7.48], "O33": [5.79, 4.29, 8.35], "O36": [1.34, 1.18, 6.11], "O46": [5.4, 0.63, 8.46], "O48": [0.93, 8.67, 7.42], "O56": [0.22, 0.27, 8.47], "O66": [3.75, 0.11, 6.34], "Ti75": [3.04, 1.4, 5.13], "Ti81": [0.79, 10.45, 6.86], "Ti101": [5.33, 2.45, 8.06], "Ti102": [2.39, 7.76, 7.69], "Ni108": [4.69, 9.96, 7.6]}}, {"charge": "0", "unpaired_electrons": 2, "carriers": "on or beside the defect", "lowest_of_the_charges_tried_at_fermi_levels": "unknown, as one charge has no reliable energy", "bonds_of_the_added_Ni": "O at 1.93, O at 1.99, O at 2.00, O at 2.02, O at 2.04, O at 2.08 Å", "new_bonds_between_anions": ["O11–O66 at 1.43 Å"], "atoms_with_most_spin": [{"atom": "Ni108", "spin": 1.7}], "other_minima": [{"uncorrected_energy_over_this_in_hse06_ev": 0.28, "unpaired_electrons": 2}, {"uncorrected_energy_over_this_in_hse06_ev": 0.33, "unpaired_electrons": 0}, {"uncorrected_energy_over_this_in_hse06_ev": 0.66, "unpaired_electrons": 4}, {"uncorrected_energy_over_this_in_hse06_ev": 0.73, "unpaired_electrons": 0}, {"uncorrected_energy_over_this_in_hse06_ev": 2.1, "unpaired_electrons": 4, "carriers": "some trapped elsewhere in the film"}], "unpaired_electrons_tried_in_either_method": [0, 2, 4], "starts": {"HSE06": 7, "r²SCAN": 27}, "largest_force_ev_per_angstrom": 0.019, "relaxed_positions_of_atoms_that_moved_over_0.15_angstrom": {"O11": [2.74, 10.48, 7.17], "O14": [4.25, 8.1, 7.02], "O15": [4.52, 9.63, 9.53], "O16": [4.88, 1.95, 4.87], "O19": [2.76, 0.36, 3.8], "O20": [3.8, 3.11, 7.55], "O30": [8.37, 4.88, 6.37], "O33": [5.83, 4.31, 8.38], "O36": [1.31, 1.19, 6.12], "O40": [5.1, 2.45, 10.11], "O46": [5.46, 0.69, 8.5], "O48": [0.87, 8.61, 7.4], "O56": [0.17, 0.25, 8.48], "O64": [4.71, 5.66, 6.57], "O66": [3.64, 0.03, 6.42], "O71": [6.98, 6.51, 7.22], "Ti75": [3.04, 1.37, 5.18], "Ti83": [4.02, 7.07, 5.15], "Ti86": [5.79, 7.48, 8.15], "Ti101": [5.38, 2.46, 8.12], "Ti102": [2.41, 7.8, 7.66], "Ni108": [4.68, 9.98, 7.58]}}, {"charge": "−1", "unpaired_electrons": 1, "carriers": "on or beside the defect", "lowest_of_the_charges_tried_at_fermi_levels": "unknown, as one charge has no reliable energy", "formation_energy_in_r2scan_ev": 9.48, "correction_included_in_hse06_ev": 0.07, "bonds_of_the_added_Ni": "O at 1.83, O at 1.84, O at 1.84, O at 1.94, O at 1.95 Å", "atoms_with_most_spin": [{"atom": "Ni108", "spin": 0.93}], "other_minima": [{"uncorrected_energy_over_this_in_hse06_ev": 0.05, "unpaired_electrons": 3}, {"uncorrected_energy_over_this_in_hse06_ev": 0.53, "unpaired_electrons": 3}, {"uncorrected_energy_over_this_in_hse06_ev": 2.03, "unpaired_electrons": 3, "carriers": "some trapped elsewhere in the film"}, {"uncorrected_energy_over_this_in_hse06_ev": 2.03, "unpaired_electrons": 1, "carriers": "some trapped elsewhere in the film"}], "unpaired_electrons_tried_in_either_method": [1, 3], "starts": {"HSE06": 6, "r²SCAN": 18}, "largest_force_ev_per_angstrom": 0.022, "relaxed_positions_of_atoms_that_moved_over_0.15_angstrom": {"O11": [2.4, 9.86, 7.63], "O15": [4.49, 9.61, 9.27], "O19": [2.8, 0.32, 3.81], "O20": [3.79, 3.24, 7.43], "O33": [5.82, 4.33, 8.37], "O37": [6.56, 9.16, 7.71], "O46": [5.21, 0.7, 8.42], "O48": [0.62, 8.3, 6.99], "O52": [4.22, 0.54, 0.57], "O66": [4.04, 0.06, 6.23], "Ti75": [3.24, 1.23, 5.25], "Ti80": [5.32, 11.29, 10.01], "Ti82": [3.95, 5.05, 8.12], "Ti101": [5.3, 2.54, 8.05], "Ni108": [4.32, 10.15, 7.52]}}, {"charge": "−2", "unpaired_electrons": 2, "carriers": "on or beside the defect", "lowest_of_the_charges_tried_at_fermi_levels": "unknown, as one charge has no reliable energy", "formation_energy_in_r2scan_ev": 10.91, "correction_included_in_hse06_ev": 0.2, "bonds_of_the_added_Ni": "O at 1.98, O at 2.00, O at 2.02, O at 2.08, O at 2.16, O at 2.22 Å", "atoms_with_most_spin": [{"atom": "Ni108", "spin": 1.74}], "other_minima": [{"uncorrected_energy_over_this_in_hse06_ev": 0.33, "unpaired_electrons": 0}], "unpaired_electrons_tried_in_either_method": [0, 2], "starts": {"HSE06": 2, "r²SCAN": 21}, "largest_force_ev_per_angstrom": 0.022, "relaxed_positions_of_atoms_that_moved_over_0.15_angstrom": {"O15": [4.47, 9.64, 9.52], "O20": [3.55, 3.28, 7.48], "O66": [4.2, 0.94, 6.68]}}, {"charge": "−3", "unpaired_electrons": 3, "carriers": "some trapped elsewhere in the film", "lowest_of_the_charges_tried_at_fermi_levels": "unknown, as one charge has no reliable energy", "formation_energy_in_r2scan_ev": 13.83, "correction_included_in_hse06_ev": 0.33, "bonds_of_the_added_Ni": "O at 1.98, O at 2.00, O at 2.01, O at 2.07, O at 2.14, O at 2.23 Å", "atoms_with_most_spin": [{"atom": "Ni108", "spin": 1.74}, {"atom": "Ti88", "spin": 0.76, "from_the_added_atom_angstrom": 7.4, "bonds": "O at 2.02, O at 2.03, O at 2.04, O at 2.04, O at 2.09, O at 2.10, O at 2.19 Å"}], "other_minima": [{"uncorrected_energy_over_this_in_hse06_ev": 0.04, "unpaired_electrons": 1}], "unpaired_electrons_tried_in_either_method": [1, 3], "starts": {"HSE06": 4, "r²SCAN": 16}, "largest_force_ev_per_angstrom": 0.038, "relaxed_positions_of_atoms_that_moved_over_0.15_angstrom": {"O15": [4.45, 9.67, 9.52], "O20": [3.54, 3.28, 7.46], "O66": [4.19, 0.95, 6.69], "Ti83": [4.05, 7.12, 5.19]}}]}